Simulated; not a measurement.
{"formula": "K2HgPt(CN)6·2H2O", "space_group": "P2_1/c", "property": "refractive index and optical absorption", "method": {"name": "r²SCAN+rVV10 by independent particles, moved to HSE06's gap, without excitons, local fields, phonons or spin–orbit coupling", "program": "dft", "known_error": "In our tests on 54 crystals with direct gaps over 1.2 eV, it missed the refractive index measured below the gap by 3% on average, while Abbe numbers were about a quarter too high, and absorption near the edge was often only half the measured."}, "notes": ["If p, d or f levels of Hg and Pt form a band edge, spin–orbit coupling mixes them, which can shrink the spread between polarisations.", "If this gap lies between the filled and the empty d levels of Pt, excitations within that shell can absorb light far below it.", "The onsets share the error of HSE06's gap. We have no test on such crystals, and in our tests on nine compounds of Pd, Pt or Ir without moments, none an oxide, fluoride or chloride, HSE06 missed the measured gap by 0.3 eV on average, either way.", "The remaining notes are on the crystal's structure and ground state.", "In our tests on compounds of Rh, Ir, Pd, Pt or Au with oxygen or a halogen, the gap in r²SCAN+rVV10 was typically 30 to 50% narrower than HSE06's, which may itself be too wide.", "With spin–orbit coupling a gap in r²SCAN+rVV10 is usually too narrow, so it needn't be nearer the real one than the gap without."], "caution": "Some of these results are doubtful; see the notes after them.", "structure": {"cell": {"a": 9.928, "b": 6.704, "c": 11.064, "beta": 112.95}, "sites": [["K", "4e", 0.4387, 0.2373, 0.3645], ["Hg", "2a", 0, 0, 0], ["Pt", "2c", 0, 0, 0.5], ["C", "4e", 0.0608, 0.0487, 0.3521], ["C", "4e", 0.2076, 0.5321, 0.118], ["C", "4e", 0.213, 0.029, 0.0252], ["O", "4e", 0.3809, 0.6522, 0.8858], ["N", "4e", 0.1025, 0.0788, 0.269], ["N", "4e", 0.3296, 0.5543, 0.1869], ["N", "4e", 0.3349, 0.0508, 0.0434], ["H", "4e", 0.2776, 0.6218, 0.8553], ["H", "4e", 0.3843, 0.7614, 0.8292]], "relaxed_in": "r²SCAN+rVV10", "starting_structure": "a measured one from the Crystallography Open Database"}, "values": {"refractive_index_at_long_wavelengths": 1.73, "electronic_permittivity": 2.99, "refractive_index_at_589_nm": 1.77, "refractive_index_at_589_nm_by_polarisation": {"along b": 1.7, "nearly perpendicular to the ab plane": 1.75, "at 7° from a": 1.87}, "birefringence_at_long_wavelengths": 0.186, "birefringence_at_589_nm": 0.171, "abbe_number": 23, "onset_of_direct_absorption_at_1_per_μm_eV": 3.78, "onset_above_band_gap_eV": 0.0, "onset_of_direct_absorption_at_10_per_μm_eV": 4.23, "direct_absorption_at_589_nm_per_μm": 0, "efficiency_of_an_ideal_solar_cell_0.5_μm_thick_by_direct_absorption_percent": 0.3}, "ground_state": {"method": "r²SCAN+rVV10", "program": "dft", "energy_above_hull_meV_per_atom": 251, "magnetic_order": "none"}, "notes_on_the_results": {"notes": ["Every transition is moved up by 0.83 eV, which makes the least direct gap 3.78 eV, as in HSE06. That is also its band gap.", "The transition across r²SCAN+rVV10's least direct gap, at Γ, is allowed: its Kane energy 2|p|²/m is 2.29 eV, as a mean over polarisations.", "Some polarisation reaches 1 per μm at 3.78 eV, and at 4.32 eV all of them do, a spread of 0.54 eV. The first polarisation lies along b and the last at 11° from a, 90° apart.", "Up to 11 eV, the mean ε₂, smoothed by 0.1 eV, has peaks of 1.5 at 4.4 eV, 1.0 at 5.9 eV, 0.82 at 6.7 eV and 4.8 at 8.6 eV.", "Spin–orbit coupling, which is left out, narrows the least direct gap by 0.30 eV, and may move the onsets by as much."]}, "run_times": {"this_property": ["HSE06 single point with band energies (44 atoms, 18 k-points, bands at 6 k-points): 43 s on 32 vCPUs (AMD EPYC).", "r²SCAN+rVV10 single point with independent-particle optics (44 atoms, 32 k-points, 16-point k-mesh for the optics, 276 bands, k·p interpolation between the k-points): 58 s on 16 vCPUs (AMD EPYC).", "r²SCAN+rVV10 single point with independent-particle optics (44 atoms, 32 k-points, 1 k-point for the optics, 81 empty bands): 39 s on 16 vCPUs (AMD EPYC).", "Together these used 49 vCPU-minutes."]}}